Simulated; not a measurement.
{"formula": "Ba2Sr3Nb10O30", "space_group": "P1", "property": "relaxed structure and formation energy", "method": {"name": "r²SCAN", "program": "dft", "known_error": "On oxides and halides in our tests, it missed measured formation enthalpies by 0.07 eV per atom and volumes by 1% on average. Its competing phases and elements may have used any of our builds. Put on one zero, their energies agreed within 0.13 meV per atom in nine of ten, but about one magnetic run in fifty ended in another state."}, "notes": ["DFT took every step of the relaxation. No distortion of lower symmetry was looked for, except any that an order of spins or orbitals brings, so the crystal may be unstable against one.", "The hull is built from a list of measured and predicted phases of these elements, in the same method. Most of those were relaxed by a learned potential and then loosely by DFT, which in a few left the potential's cell as it was.", "In our tests the cohesive energies of 22 transition metals missed by 0.4 eV per atom on average, and a compound carries its elements' errors in proportion.", "A label such as Ba1 counts that element's sites, in the structure's order.", "The formation energy is relative to bcc Ba, fcc Sr (ferromagnetic in r²SCAN, unlike the real metal; the moments lower that metal by about 8 meV per Sr atom), bcc Nb and O₂ molecules.", "The gap in r²SCAN is typically 20 to 30% too narrow, by our tests."], "caution": "Some of these results are doubtful; see the notes after them.", "structure": {"cell": {"a": 3.946, "b": 12.626, "c": 12.614, "alpha": 89.54, "beta": 90.14, "gamma": 90.08}, "sites": [["Ba", "1a", -0.013, -0.0042, 0.0012], ["Ba", "1a", -0.012, 0.8129, 0.4741], ["Sr", "1a", -0.0145, 0.1608, 0.6665], ["Sr", "1a", -0.0124, 0.6671, 0.1643], ["Sr", "1a", -0.0128, 0.4484, 0.8025], ["Nb", "1a", 0.4835, 0.8805, 0.2363], ["Nb", "1a", 0.4819, 0.2328, 0.8792], ["Nb", "1a", 0.4925, 0.9448, 0.7377], ["Nb", "1a", 0.492, 0.7389, 0.9485], ["Nb", "1a", 0.5004, 0.0845, 0.4526], ["Nb", "1a", 0.5045, 0.4553, 0.0777], ["Nb", "1a", 0.4988, 0.5832, 0.3701], ["Nb", "1a", 0.4918, 0.3707, 0.5813], ["Nb", "1a", 0.5123, 0.654, 0.6632], ["Nb", "1a", 0.5217, 0.1787, 0.1753], ["O", "1a", 0.4775, 0.5042, 0.6795], ["O", "1a", 0.473, 0.6613, 0.8253], ["O", "1a", 0.4737, 0.3058, 0.7385], ["O", "1a", 0.4731, 0.6121, 0.0371], ["O", "1a", 0.4726, 0.0312, 0.61], ["O", "1a", 0.4737, 0.7369, 0.3124], ["O", "1a", 0.473, 0.8114, 0.1046], ["O", "1a", 0.4751, 0.1015, 0.8106], ["O", "1a", 0.4733, 0.1646, 0.3269], ["O", "1a", 0.4743, 0.3283, 0.159], ["O", "1a", 0.4766, 0.6675, 0.514], ["O", "1a", 0.4765, 0.8195, 0.6617], ["O", "1a", 0.4752, 0.1615, 0.014], ["O", "1a", 0.4744, 0.2298, 0.5367], ["O", "1a", 0.4765, 0.5345, 0.2314], ["O", "1a", 0.4761, 0.0144, 0.1661], ["O", "1a", 0.475, 0.4541, 0.4569], ["O", "1a", 0.473, 0.8868, 0.8873], ["O", "1a", 0.478, 0.396, 0.9396], ["O", "1a", 0.4764, 0.9469, 0.3921], ["O", "1a", 0.9747, 0.0839, 0.4742], ["O", "1a", 0.9758, 0.3697, 0.6058], ["O", "1a", 0.976, 0.4743, 0.081], ["O", "1a", 0.9766, 0.6014, 0.3721], ["O", "1a", 0.9737, 0.7537, 0.9691], ["O", "1a", 0.976, 0.8721, 0.2503], ["O", "1a", 0.9747, 0.9648, 0.7509], ["O", "1a", 0.9766, 0.2498, 0.8746], ["O", "1a", 0.9813, 0.6614, 0.6694], ["O", "1a", 0.9796, 0.1649, 0.164]], "relaxed_in": "r²SCAN", "before_relaxation": {"source": "a calculated one from the Materials Project", "space_group": "P1", "cell": {"a": 4.065, "b": 12.699, "c": 12.701, "alpha": 90.13, "beta": 90.02, "gamma": 90.05}, "sites": [["Ba", "1a", 0, 0, 0], ["Ba", "1a", 0.0005, 0.8382, 0.4953], ["Sr", "1a", 0.0025, 0.169, 0.6692], ["Sr", "1a", 0.0028, 0.6685, 0.1694], ["Sr", "1a", 0.0143, 0.4943, 0.8389], ["Nb", "1a", 0.51, 0.8802, 0.2449], ["Nb", "1a", 0.5109, 0.2474, 0.8804], ["Nb", "1a", 0.5114, 0.9571, 0.7439], ["Nb", "1a", 0.5126, 0.7427, 0.9564], ["Nb", "1a", 0.5155, 0.0951, 0.4557], ["Nb", "1a", 0.5161, 0.4565, 0.0931], ["Nb", "1a", 0.5183, 0.5866, 0.3782], ["Nb", "1a", 0.5188, 0.3784, 0.5881], ["Nb", "1a", 0.5219, 0.6641, 0.6679], ["Nb", "1a", 0.5302, 0.1716, 0.1711], ["O", "1a", 0.4693, 0.5069, 0.6798], ["O", "1a", 0.469, 0.6568, 0.8262], ["O", "1a", 0.4701, 0.3029, 0.7349], ["O", "1a", 0.4696, 0.6053, 0.03], ["O", "1a", 0.4707, 0.0256, 0.6043], ["O", "1a", 0.4709, 0.7354, 0.3072], ["O", "1a", 0.4713, 0.806, 0.1026], ["O", "1a", 0.4722, 0.102, 0.807], ["O", "1a", 0.4733, 0.1641, 0.3237], ["O", "1a", 0.4727, 0.3241, 0.162], ["O", "1a", 0.4732, 0.6725, 0.5117], ["O", "1a", 0.4733, 0.8214, 0.6647], ["O", "1a", 0.4744, 0.1622, 0.0094], ["O", "1a", 0.4735, 0.2291, 0.5371], ["O", "1a", 0.4744, 0.5357, 0.2295], ["O", "1a", 0.4751, 0.0099, 0.1611], ["O", "1a", 0.4761, 0.4558, 0.457], ["O", "1a", 0.4763, 0.8868, 0.888], ["O", "1a", 0.4769, 0.3957, 0.9407], ["O", "1a", 0.4779, 0.947, 0.3894], ["O", "1a", 0.9753, 0.0833, 0.4711], ["O", "1a", 0.9752, 0.3689, 0.5977], ["O", "1a", 0.9754, 0.47, 0.0811], ["O", "1a", 0.9753, 0.5968, 0.369], ["O", "1a", 0.9758, 0.7482, 0.9657], ["O", "1a", 0.9765, 0.8703, 0.2475], ["O", "1a", 0.9762, 0.9656, 0.7488], ["O", "1a", 0.9765, 0.2495, 0.8717], ["O", "1a", 0.9787, 0.665, 0.6694], ["O", "1a", 0.9796, 0.1609, 0.1611]]}}, "values": {"formation_energy_eV_per_atom": -3.095, "energy_above_hull_meV_per_atom": 32, "cohesive_energy_eV_per_atom": 6.63, "band_gap_eV": 2.67, "gap_is_direct": false, "least_direct_gap_eV": 3.2, "density_g_per_cm3": 5.14, "volume_Å3_per_atom": 13.97, "magnetic_order": "none", "dimensions_of_bonding": 3, "is_polar": true, "nearest_neighbours_Å": {"Nb–O": 1.82, "Sr–O": 2.58, "Ba–O": 2.71}, "neighbours": {"Ba1": "15 O at 2.77 to 3.57 Å", "Ba2": "12 O at 2.71 to 3.42 Å [2 more O at 3.77 to 3.85 Å]", "Sr1 and Sr2": "12 O at 2.60 to 2.90 Å [SrO₁₂ cuboctahedron]", "Sr3": "11 O at 2.58 to 3.38 Å [1 more O at 3.53 Å]", "Nb1, Nb2, Nb3, Nb4, Nb5, Nb6, Nb7, Nb8, Nb9 and Nb10": "6 O at 1.82 to 2.20 Å [NbO₆ octahedron, uneven bonds, angles 76 to 106°]", "O1, O4 and O22": "2 Nb at 1.91 to 2.10 Å (137 to 162° apart) and 2 Sr at 2.58 to 2.74 Å", "O2": "2 Nb at 1.84 and 2.05 Å (150° apart) and 2 Sr at 3.31 and 3.38 Å", "O3": "2 Nb at 1.99 and 2.14 Å (174° apart) and 4 Sr at 2.76 to 2.88 Å", "O5 and O28": "2 Nb at 1.94 to 2.09 Å (164 to 167° apart) and 2 Sr at 2.63 to 2.86 Å", "O6": "2 Nb at 2.05 and 2.07 Å (172° apart), 2 Sr at 2.82 and 2.90 Å and 2 Ba at 2.97 and 3.03 Å", "O7 and O8": "2 Nb (1 at 1.88 and 1 at 2.18 to 2.19 Å) (176° apart), 2 Sr at 2.74 to 2.83 Å and 2 Ba at 3.28 to 3.40 Å", "O9, O10 and O17": "2 Nb at 1.88 to 1.96 Å (151 to 157° apart)", "O11, O13, O16 and O18": "2 Nb at 1.89 to 2.11 Å (133 to 148° apart) and 2 Ba at 2.71 to 2.92 Å", "O12 and O20": "2 Nb (1 at 1.86 to 1.90 and 1 at 2.09 to 2.14 Å) (137 to 148° apart) and 2 Ba at 2.76 to 3.12 Å", "O14 and O15": "2 Nb (1 at 1.86 to 1.87 and 1 at 2.13 to 2.19 Å) (167 to 170° apart) and 2 Sr at 2.67 to 2.75 Å", "O19": "2 Nb at 1.90 and 2.20 Å (134° apart) and 2 Sr at 2.67 and 2.73 Å", "O21, O25 and O27": "2 Nb at 1.89 to 2.09 Å (161 to 164° apart), 1 Sr at 2.62 to 2.69 Å and 1 Ba at 3.09 to 3.42 Å", "O23": "2 Nb at 1.88 and 2.10 Å (166° apart) and 1 Sr at 2.66 Å", "O24 and O26": "2 Nb at 1.90 to 2.07 Å (167 to 168° apart), 1 Sr at 2.74 to 2.82 Å and 1 Ba at 2.91 to 2.97 Å", "O29": "2 Nb at 1.85 and 2.10 Å (173° apart), 1 Ba at 3.11 Å and 1 Sr at 3.16 Å", "O30": "2 Nb at 1.82 and 2.15 Å (167° apart) and 1 Ba at 2.97 Å"}, "shortest_distances_of_other_pairs_Å": {"Sr–Nb": 3.4, "Ba–Nb": 3.63, "Nb–Nb": 3.69, "Ba–Ba": 3.95, "Sr–Sr": 3.95}, "lowest_mixture_of_other_formulas": [{"formula": "SrNb2O6", "space_group": "P2_1/c", "share_of_atoms": 0.6, "formation_energy_eV_per_atom": -3.131, "structure_is_from": "the Materials Project"}, {"formula": "BaNb2O6", "space_group": "P2_1/c", "share_of_atoms": 0.4, "formation_energy_eV_per_atom": -3.121, "structure_is_from": "the Materials Project"}], "energy_above_that_mixture_meV_per_atom": 32}, "measured": ["Measured on Ba0.4Sr0.6Nb2O6 (tetragonal tungsten bronze, P4bm): band gap 3.35 eV (ceramic, UV-visible absorption).", "Measured on Sr0.6Ba0.4Nb2O6 (alloy, tetragonal tungsten bronze, P4bm): optical gap 3.85 eV (single crystal, spectroscopic ellipsometry)."], "notes_on_the_results": {"notes": ["The crystal's relaxation moved far from the starting structure.", "Through its 15 O, Ba1 shares faces with 2 Ba, 2 Sr and 10 Nb, and corners with 1 Ba and 5 Sr. Through its 12 O, Ba2 shares faces with 2 Ba, 1 Sr and 6 Nb, edges with 2 Nb, and corners with 1 Ba, 4 Sr and 2 Nb. Through its 12 O, Sr1 shares faces with 1 Ba, 3 Sr and 8 Nb, and corners with 3 Ba and 2 Sr. Through its 12 O, Sr2 shares faces with 2 Ba, 2 Sr and 8 Nb, and corners with 4 Ba. Through its 11 O, Sr3 shares faces with 3 Sr and 6 Nb, and corners with 2 Ba, 2 Sr and 4 Nb. Through its 6 O, each Nb shares faces with 0 to 4 Ba and 0 to 4 Sr, edges with 0 to 2 Ba, and corners with 0 to 2 Ba, 0 to 2 Sr and 6 Nb (Nb–O–Nb 133 to 176°).", "Started from a learned potential's guess instead, DFT ends with 25 of the 45 atoms over 0.15 Å from the places that are given, by up to 1.41 Å for Sr. That is 65 meV higher for all 45 atoms together.", "No moments survive from a start with parallel spins.", "The band gap is indirect, from the zone-boundary point k = (0.5, 0, 0) to a point near k = (0, 0.25, 0.25). The least direct gap lies at a point near k = (0, 0.2, 0.39). Here k is in the reciprocal axes of the conventional cell."]}, "run_times": {"relaxation_and_ground_state": ["The learned potential PET-MAD, first guess at the structure, which DFT may not use (45 atoms): 39 s on 4 vCPUs (AMD EPYC).", "r²SCAN single point, 2 runs (45 atoms, 16 k-points, spin-polarised): 36 to 37 s each on 16 vCPUs.", "r²SCAN relaxation, 5 runs (45 atoms): from 38 s (12 k-points, 10 steps) to 1.9 min (16 k-points, 12 steps) on 16 vCPUs, summing to 5.9 min.", "r²SCAN single point with band energies, 3 runs (45 atoms, 16 k-points): from 31 s (bands at 15 k-points) to 61 s (bands at 72 k-points) on 16 vCPUs (AMD EPYC), summing to 2.5 min.", "Together these used 2.6 vCPU-hours."]}}